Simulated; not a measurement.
{"material": "amorphous SiO₂/largely crystalline HfO₂ with an oxide layer of 50% Ba and 50% Sr", "family": "dipole layers between amorphous silica and largely crystalline hafnia", "design": {"dopant": "Ba", "codopant": "Sr", "share": 50}, "added_cations_1e14_per_cm2": {"Ba": 3.63, "Sr": 3.63}, "method": "Learned potentials made this structure. NEP89 quenched the two films, and PET-MAD relaxed them, and then, with every mass set to 25 u, melted the middle of the stack at 5000 K, held it at 3200 K for 4.5 ps, cooled it to 1400 K in 9 ps and then to 100 K, and relaxed it. r²SCAN at 500 eV (PAW, Γ point, dipole correction) then relaxed it for up to 12 steps, towards 0.12 eV/Å. Atoms tagged 0 stayed where the potentials put them, and those tagged 2 moved as one body. The undoped stacks' and crystalline oxides' values were calculated beforehand in the DFT code, with the same PAW files. A threshold shift is the vacuum step of a blank, which is the same stack with a layer of HfO₂, less this stack's.", "check_against_measurements": "This method missed its check: for six elements, differences between mean shifts were 0.32 V off, where 0.25 was allowed and predicting no change gives 0.44. That supports a large change's direction, and not its size. The other quantities are unchecked. No measured shift was compared for Ba. Measured with Sr alone, in other stacks: the most negative of five caps of unknown dose (Kirsch et al., Applied Physics Letters, 2008), whose shifts were 0.25 to 0.6 V in size (Sivasubramani et al., VLSI Symposium 2007).", "limits": "There is no silicon channel, gate metal or fixed charge, and the layer was put at the interface by hand. The potentials have no explicit long-range electrostatics. PET-MAD's energies favour large dipoles more than r²SCAN's do, so it probably exaggerates differences between layers. The slab's free faces can set its gap. The melt's height is fixed by an assumed volume for each oxide, which the added thickness mostly repeats.", "note": "This is one small glass. Its step scatters from glass to glass by 0.6 to 1.2 V, depending on the layer, so only the mean of many is a prediction. A state's shares are as the DFT code divides it among the atoms, and another division would give other shares.", "zero_of_the_shifts": "The blank only adds HfO₂ to HfO₂, which should shift nothing, yet its vacuum step lies 0.26 ± 0.05 V from that of the stack with no layer, for an unknown cause. So the zero of these shifts is unsure by about that much, and those from the blank were mostly more negative than the measured ones.", "threshold_shift_of_all_cells_V": {"mean": -1.174, "standard_error": 0.09, "cells": 127, "mean_from_the_stack_with_no_layer": -0.912}, "r2SCAN": {"vacuum_step_hafnia_less_silica_eV": -0.702, "slab_gap_eV": 3.667, "highest_filled_state_shares": {"O": 0.93, "Si": 0.0, "Hf": 0.05, "Sr": 0.0, "Ba": 0.01}, "lowest_empty_state_shares": {"O": 0.39, "Si": 0.0, "Hf": 0.61, "Sr": 0.0, "Ba": 0.0}, "threshold_shift_V": -1.127, "largest_force_left_eV_per_angstrom": 0.095, "dopants": {"Ba": {"effective_coordination_number": 5.46, "oxygen_bond_angstrom": 2.711, "share_of_its_oxygens_on_Si": 0.55, "share_of_its_oxygens_on_Hf": 0.45}, "Sr": {"effective_coordination_number": 4.77, "oxygen_bond_angstrom": 2.499, "share_of_its_oxygens_on_Si": 0.52, "share_of_its_oxygens_on_Hf": 0.52}}, "Si_O_Si_bridges": 43, "oxygens_on_one_Si": 10, "O_O_bonds": 0}, "structure_from_the_learned_potentials": {"cell_angstrom": [10.5, 10.5, 29.0], "elements": "O O Si O O Si O O O O Si Si O Si O O Si Si Si O Si O O O Si Si O O O O Si Si O O O O Si O O O O O Si O Si Si O Si O O O O Si O O O O O O O O Si O Si Si Si O O Si O O O O O Hf O O O O O O Hf Hf Hf Hf O Hf Hf O O O O O O O Hf O Hf O O O O O O Hf O Hf Hf O O Hf O Hf O O O O O Hf Hf Hf O O Hf O O O Hf O O O Hf Hf O O Hf O O O O Hf Hf O O Sr O O Ba Sr O O O Sr O O Ba O Ba Ba Sr", "tags": "1001110011011110011100101001010001101000000101000011000101100111111101012112212121111221111122222121122112221122212211111111222211122122121122221111111111111111", "positions_angstrom": [[7.266, 5.403, 13.269], [4.109, 6.675, 7.193], [1.584, 4.051, 7.716], [9.214, 6.908, 14.812], [6.316, 6.381, 11.04], [9.197, 3.924, 10.973], [2.352, 7.379, 5.44], [8.678, 5.124, 7.333], [1.9, 4.201, 9.329], [9.003, 3.409, 9.453], [1.629, 8.667, 6.16], [7.688, 6.229, 11.996], [0.045, 8.883, 13.674], [1.518, 10.41, 11.228], [3.962, 2.406, 9.634], [1.655, 8.47, 7.786], [7.398, 9.168, 8.249], [1.69, 9.09, 13.949], [6.516, 10.335, 10.731], [2.697, 3.357, 11.752], [3.836, 0.393, 6.018], [2.869, 3.189, 7.248], [2.369, 7.653, 14.222], [0.127, 3.354, 7.552], [1.248, 2.849, 12.37], [7.943, 5.652, 5.969], [7.91, 9.407, 5.149], [0.387, 9.456, 10.735], [6.96, 10.434, 7.329], [2.337, 9.798, 12.551], [5.672, 6.67, 7.613], [6.789, 10.482, 5.708], [5.194, 10.15, 5.468], [2.603, 0.243, 10.032], [5.858, 7.781, 14.021], [5.534, 3.272, 6.374], [9.137, 8.071, 13.719], [0.074, 8.82, 5.672], [6.182, 8.06, 8.308], [6.534, 6.389, 6.281], [7.602, 4.289, 5.097], [2.514, 9.981, 5.766], [3.943, 3.288, 6.019], [5.148, 10.471, 9.873], [9.007, 8.393, 5.875], [6.423, 9.234, 13.764], [3.984, 0.674, 7.623], [2.973, 6.073, 6.187], [8.116, 2.613, 7.0], [3.692, 1.853, 5.264], [8.313, 3.107, 12.069], [8.788, 5.496, 10.975], [9.042, 3.619, 7.848], [3.614, 4.779, 5.364], [7.008, 1.477, 5.064], [0.157, 3.862, 11.674], [8.846, 6.849, 5.322], [0.995, 1.374, 11.772], [5.651, 2.627, 12.797], [8.65, 8.45, 7.473], [5.913, 5.393, 8.581], [3.892, 0.798, 9.246], [7.096, 1.299, 10.92], [6.753, 2.678, 11.692], [3.166, 3.681, 10.23], [5.74, 5.14, 10.148], [8.511, 7.615, 12.268], [4.144, 4.983, 10.455], [7.038, 2.917, 5.834], [7.631, 9.541, 9.795], [1.665, 5.462, 6.938], [6.227, 9.673, 12.178], [0.417, 6.058, 23.93], [4.433, 2.002, 15.884], [10.25, 4.416, 19.406], [8.057, 7.799, 21.921], [5.337, 0.804, 22.116], [6.755, 2.413, 20.206], [8.102, 2.547, 23.876], [9.414, 1.837, 15.881], [0.412, 2.558, 23.935], [5.299, 0.104, 16.745], [1.684, 7.716, 19.876], [6.774, 4.444, 20.021], [3.367, 4.373, 19.534], [0.41, 9.56, 23.936], [6.809, 4.298, 23.503], [5.16, 7.96, 19.273], [6.77, 9.238, 19.724], [7.078, 3.736, 16.34], [6.742, 6.574, 19.513], [5.326, 4.231, 18.665], [8.057, 4.296, 21.918], [8.101, 9.544, 23.881], [5.336, 4.303, 22.113], [1.559, 7.809, 23.507], [0.087, 0.806, 22.119], [0.098, 0.751, 19.885], [2.807, 7.815, 21.92], [9.971, 2.633, 20.382], [5.652, 10.311, 14.716], [8.057, 0.795, 21.923], [5.336, 7.807, 22.115], [1.516, 1.593, 18.842], [3.154, 0.648, 19.676], [0.084, 7.808, 22.12], [4.221, 2.554, 22.402], [6.808, 7.799, 23.506], [5.398, 8.652, 17.382], [3.826, 2.519, 20.267], [1.557, 0.808, 23.51], [8.106, 6.043, 23.876], [9.472, 2.553, 22.404], [3.725, 0.39, 17.85], [5.66, 2.552, 23.93], [2.853, 9.56, 23.88], [10.299, 3.779, 17.518], [8.255, 4.181, 18.826], [5.022, 3.74, 16.686], [8.506, 7.814, 19.451], [8.441, 2.619, 17.33], [4.657, 5.369, 15.696], [4.25, 9.526, 20.313], [7.425, 0.609, 19.754], [2.808, 4.306, 21.917], [2.858, 6.058, 23.871], [2.855, 2.562, 23.879], [9.474, 6.052, 22.404], [6.734, 1.061, 17.733], [3.053, 4.016, 17.575], [0.115, 7.825, 18.777], [9.47, 9.555, 22.407], [6.806, 0.798, 23.507], [4.267, 6.033, 20.308], [5.664, 6.052, 23.927], [4.225, 6.055, 22.398], [9.384, 6.04, 20.301], [0.086, 4.303, 22.119], [1.551, 9.798, 20.07], [9.254, 9.691, 20.322], [1.562, 4.306, 23.505], [4.22, 9.556, 22.406], [5.659, 9.552, 23.934], [2.807, 0.812, 21.924], [0.099, 7.804, 9.277], [1.833, 10.192, 15.13], [9.084, 0.966, 18.558], [2.283, 6.458, 16.518], [6.892, 6.778, 16.027], [1.552, 5.424, 19.57], [1.35, 2.982, 13.949], [3.133, 7.675, 18.602], [1.69, 2.104, 16.408], [8.03, 9.242, 14.207], [8.243, 8.064, 17.582], [4.344, 6.001, 13.247], [6.444, 3.761, 10.5], [9.716, 9.735, 16.38], [9.21, 4.154, 14.441], [3.928, 1.246, 13.613]]}, "structure_after_r2SCAN": {"cell_angstrom": [10.5, 10.5, 29.0], "elements": "O O Si O O Si O O O O Si Si O Si O O Si Si Si O Si O O O Si Si O O O O Si Si O O O O Si O O O O O Si O Si Si O Si O O O O Si O O O O O O O O Si O Si Si Si O O Si O O O O O Hf O O O O O O Hf Hf Hf Hf O Hf Hf O O O O O O O Hf O Hf O O O O O O Hf O Hf Hf O O Hf O Hf O O O O O Hf Hf Hf O O Hf O O O Hf O O O Hf Hf O O Hf O O O O Hf Hf O O Sr O O Ba Sr O O O Sr O O Ba O Ba Ba Sr", "tags": "1001110011011110011100101001010001101000000101000011000101100111111101012112212121111221111122222121122112221122212211111111222211122122121122221111111111111111", "positions_angstrom": [[7.265, 5.527, 13.248], [4.109, 6.675, 7.193], [1.584, 4.051, 7.716], [9.214, 7.116, 14.78], [6.29, 6.464, 11.007], [9.19, 4.034, 10.945], [2.352, 7.379, 5.44], [8.678, 5.124, 7.333], [1.924, 4.212, 9.316], [8.998, 3.471, 9.447], [1.629, 8.667, 6.16], [7.662, 6.338, 11.964], [-0.041, 9.098, 13.546], [1.44, 10.544, 11.123], [4.038, 2.479, 9.589], [1.655, 8.47, 7.786], [7.398, 9.168, 8.249], [1.591, 9.282, 13.848], [6.532, 10.416, 10.694], [2.687, 3.312, 11.706], [3.836, 0.393, 6.018], [2.869, 3.189, 7.248], [2.242, 7.826, 14.083], [0.127, 3.354, 7.552], [1.175, 2.928, 12.269], [7.943, 5.652, 5.969], [7.91, 9.407, 5.149], [0.361, 9.546, 10.609], [6.96, 10.434, 7.329], [2.26, 9.985, 12.463], [5.672, 6.67, 7.613], [6.789, 10.482, 5.708], [5.194, 10.15, 5.468], [2.568, 0.402, 9.977], [5.828, 7.921, 13.987], [5.534, 3.272, 6.374], [9.082, 8.242, 13.654], [0.074, 8.82, 5.672], [6.182, 8.06, 8.308], [6.534, 6.389, 6.281], [7.602, 4.289, 5.097], [2.514, 9.981, 5.766], [3.943, 3.288, 6.019], [5.143, 10.543, 9.87], [9.007, 8.393, 5.875], [6.368, 9.383, 13.724], [3.984, 0.674, 7.623], [2.973, 6.073, 6.187], [8.116, 2.613, 7.0], [3.692, 1.853, 5.264], [8.36, 3.186, 12.056], [8.754, 5.599, 10.931], [9.042, 3.619, 7.848], [3.614, 4.779, 5.364], [7.008, 1.477, 5.064], [0.182, 4.035, 11.574], [8.846, 6.849, 5.322], [0.831, 1.49, 11.627], [5.712, 2.618, 12.75], [8.65, 8.45, 7.473], [5.913, 5.393, 8.581], [3.907, 0.872, 9.229], [7.169, 1.365, 10.839], [6.816, 2.718, 11.661], [3.192, 3.703, 10.215], [5.742, 5.182, 10.158], [8.476, 7.731, 12.212], [4.146, 5.015, 10.474], [7.038, 2.917, 5.834], [7.623, 9.565, 9.783], [1.665, 5.462, 6.938], [6.201, 9.776, 12.132], [0.116, 6.299, 23.745], [4.218, 2.174, 15.706], [9.977, 4.659, 19.191], [7.756, 8.04, 21.736], [5.036, 1.044, 21.931], [6.491, 2.652, 20.007], [7.8, 2.788, 23.691], [9.162, 2.013, 15.738], [0.111, 2.799, 23.75], [5.044, 0.281, 16.6], [1.423, 7.96, 19.702], [6.529, 4.664, 19.837], [3.11, 4.599, 19.342], [0.109, 9.801, 23.751], [6.508, 4.539, 23.318], [4.873, 8.176, 19.108], [6.47, 9.454, 19.571], [6.815, 3.942, 16.189], [6.47, 6.802, 19.298], [5.056, 4.486, 18.49], [7.756, 4.537, 21.733], [7.8, 9.785, 23.696], [5.035, 4.544, 21.928], [1.258, 8.05, 23.322], [-0.214, 1.047, 21.934], [-0.192, 0.994, 19.719], [2.506, 8.056, 21.735], [9.712, 2.89, 20.19], [5.553, 10.464, 14.62], [7.756, 1.036, 21.738], [5.035, 8.047, 21.93], [1.216, 1.794, 18.646], [2.856, 0.877, 19.494], [-0.216, 8.049, 21.935], [3.92, 2.795, 22.217], [6.507, 8.04, 23.321], [5.135, 8.851, 17.233], [3.53, 2.749, 20.082], [1.256, 1.049, 23.325], [7.805, 6.284, 23.691], [9.171, 2.794, 22.22], [3.448, 0.626, 17.678], [5.359, 2.793, 23.745], [2.552, 9.801, 23.696], [10.029, 4.051, 17.291], [7.99, 4.414, 18.62], [4.771, 3.927, 16.515], [8.226, 8.05, 19.287], [8.175, 2.813, 17.162], [4.406, 5.537, 15.513], [3.945, 9.758, 20.13], [7.133, 0.819, 19.584], [2.507, 4.547, 21.732], [2.557, 6.299, 23.686], [2.554, 2.802, 23.694], [9.173, 6.293, 22.219], [6.457, 1.251, 17.582], [2.796, 4.189, 17.392], [-0.153, 8.055, 18.612], [9.169, 9.796, 22.222], [6.505, 1.039, 23.322], [3.963, 6.293, 20.118], [5.363, 6.293, 23.742], [3.924, 6.296, 22.214], [9.091, 6.262, 20.114], [-0.215, 4.544, 21.934], [1.261, 10.031, 19.903], [8.959, 9.927, 20.139], [1.261, 4.547, 23.32], [3.919, 9.797, 22.221], [5.358, 9.792, 23.749], [2.506, 1.053, 21.739], [0.105, 7.788, 9.291], [1.738, 10.359, 15.04], [8.8, 1.194, 18.4], [1.989, 6.605, 16.379], [6.761, 6.842, 15.968], [1.285, 5.646, 19.345], [1.233, 3.065, 13.846], [2.832, 7.917, 18.394], [1.588, 2.198, 16.246], [7.974, 9.409, 14.132], [7.986, 8.317, 17.421], [4.197, 6.321, 13.123], [6.485, 3.831, 10.506], [9.574, 9.918, 16.307], [9.224, 4.314, 14.406], [3.875, 1.393, 13.448]]}, "run_times": ["melt and quench of 2 cells with the learned potential PET-MAD, 64 runs (160 atoms): 2,020 to 5,320 s each on 4 vCPUs (AMD EPYC, Intel Xeon).", "r²SCAN relaxation, 127 runs (160 atoms): 115 to 1,219 s each on 16 vCPUs (AMD EPYC, Intel Xeon).", "HSE06 single point, 4 runs (160 atoms): 393 to 486 s each on 16 vCPUs (AMD EPYC)."]}